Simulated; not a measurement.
{"formula": "Ca6AgIn5", "space_group": "P2/m", "property": "optical response and colour of a metal", "method": {"name": "r²SCAN", "program": "dft", "known_error": "In our tests on 21 metals, its reflectance near 633 nm missed the measured one by 4 percentage points in the median, but by 19 to 28 in copper, TiN and AuAl₂, and in an earlier test by 38 in VN."}, "notes": ["The spectrum is that of independent particles, without local fields or spin–orbit coupling. The free electrons' damping isn't calculated, but taken as 0.1 eV. The transitions between bands are smeared by 0.1 eV, and their lifetimes, which would smooth peaks and dips, are left out.", "A reflectance is a flat surface's at normal incidence, and the colour is that of its mirror reflection in daylight. They and ε are means over polarisations. The film is free-standing and has that mean ε, and the sunlight is AM1.5G. The sphere is far smaller than the wavelength, and a value for a range is a mean over photon energy.", "The lowest plasmon is taken as the first energy at which ε₁ rises through zero with an ε₂ under 2, or under 5 if that zero is sharp. The strongest peak of energy loss can lie far higher. Over 8 eV ε₁ often grazes zero, so the plasmon can be many eV wide, and another zero could have counted. Its energy hasn't been tested against measurement."], "structure": {"cell": {"a": 5.371, "b": 7.694, "c": 8.495, "beta": 108.28}, "sites": [["Ca", "2i", 0, 0.2438, 0], ["Ca", "4o", 0.3379, 0.248, 0.6737], ["Ag", "1d", 0.5, 0, 0], ["In", "1e", 0.5, 0.5, 0], ["In", "2m", 0.1681, 0, 0.3399], ["In", "2n", 0.1672, 0.5, 0.3367]], "relaxed_in": "r²SCAN", "starting_structure": "a calculated one from the Alexandria database"}, "values": {"unscreened_plasma_energy_of_free_electrons_eV": 5.14, "least_unscreened_plasma_energy_over_polarisations_eV": 4.77, "polarisation_of_plasmon_and_onset": "in the direction in which the crystal conducts best", "lowest_plasmon_eV": 10.55, "interband_onset_eV": null, "reflectance_percent": {"450 nm": 55, "550 nm": 56, "633 nm": 59, "650 nm": 60}, "permittivity_at_633_nm": {"ε1": -6.7, "ε2": 11}, "interband_ε2": {"0.5 eV": 43, "0.75 eV": 21, "1 eV": 13, "1.25 eV": 13, "1.5 eV": 12, "2 eV": 11, "3 eV": 7.8, "5 eV": 4.6}, "plasmonic_quality_−ε1/ε2_at_633_nm": 0.58, "colour_CIELAB": {"L*": 80, "a*": 2, "b*": 1, "C*": 2}, "sunlight_absorbed_by_an_opaque_piece_percent": 33, "daylight_through_a_10_nm_film_percent": 36, "width_of_hyperbolic_range_eV": 0.0, "absorption_of_a_small_sphere_in_water_um2_per_um3": {"400 to 700 nm": 26, "700 to 1350 nm": 6.8}, "mean_interband_ε2_from_800_to_2500_nm": 18}, "ground_state": {"method": "r²SCAN", "program": "dft", "energy_above_hull_meV_per_atom": 12, "magnetic_order": "none"}, "notes_on_the_results": {"notes": ["The free electrons' plasma energy is 5.14 eV (5.3 at 51° from a, 5.3 at 33° from c and 4.8 along b). The plasmon is given for light polarised in the direction in which the crystal conducts best. With the transitions between bands, the lowest plasmon lies at 10.55 eV, where that polarisation's ε₁ rises through zero and ε₂, with the free electrons' part, is 0.36.", "For light polarised in the direction in which the crystal conducts best, the ε₂ of the transitions between bands is already over 1 at 0.3 eV, the lowest energy that is looked at, so no onset is given. A clear window, in which it stays under 1 just above the plasmon, is looked for only where the plasmon lies under 5 eV.", "The absorption of a small sphere of it in water has no strong, clear peak between 0.5 and 5 eV, but rises to 103 μm² per μm³ by 5 eV. The sphere's plasmon needs ε₁ near −3.5 and a small ε₂.", "The remaining notes are on the crystal's structure and ground state.", "The crystal's structure is within 0.1 Å of space group Cmmm."]}, "run_times": {"this_property": ["r²SCAN single point with independent-particle optics (12 atoms, 200 k-points, 100-point k-mesh for the optics, 195 bands, k·p interpolation between the k-points): 58 s on 16 vCPUs (AMD EPYC)."]}}